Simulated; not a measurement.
{"formula": "Rb2YPuSe4", "space_group": "P2/m", "property": "band gap", "method": {"name": "HSE06, without phonons or spin–orbit coupling", "program": "dft", "known_error": "We have no test on such magnets, and in our tests on four magnetic dioxides of actinides HSE06 missed the measured gap by 0.3 eV on average."}, "notes": ["The least direct gap is taken within one spin.", "Spin–orbit coupling, which is left out, splits a partly filled f shell, and may change this gap markedly.", "Coordinates of k are in the reciprocal axes of the conventional cell.", "The remaining notes are on the crystal's structure and ground state.", "A partly filled 5f shell has several states in r²SCAN, and a calculation can end in one that is up to 0.1 eV per atom above the lowest, with another gap and another ranking of the magnetic orders.", "r²SCAN puts the filled 5f levels of plutonium too high and the empty ones too low, so the real gap may be much wider than r²SCAN's.", "r²SCAN+rVV10 can choose the wrong magnetic order, or give one to a crystal that really has none."], "caution": "The crystal's structure or ground state is in some doubt; see the notes after the results.", "structure": {"cell": {"a": 7.361, "b": 4.277, "c": 8.246, "beta": 107.38}, "sites": [["Rb", "1a", 0, 0, 0], ["Rb", "1e", 0.5, 0.5, 0], ["Y", "1f", 0, 0.5, 0.5], ["Pu", "1g", 0.5, 0, 0.5], ["Se", "2m", 0.2282, 0, 0.6981], ["Se", "2n", 0.2623, 0.5, 0.3009]], "relaxed_in": "r²SCAN+rVV10", "starting_structure": "a calculated one from the Alexandria database"}, "values": {"band_gap_eV": 1.98, "gap_type": "indirect, but nearly direct", "valence_top_at": "Γ", "conduction_bottom_at": "zone-boundary point k = (0.5, 0.5, −0.5)", "least_direct_gap_eV": 1.99, "least_direct_gap_at": "Γ", "band_gap_with_spin_orbit_eV": null}, "ground_state": {"method": "r²SCAN+rVV10", "program": "dft", "energy_above_hull_meV_per_atom": 1, "band_gap_eV": 0.63, "band_gap_with_spin_orbit_eV": 0.64, "magnetic_order": "ferromagnetic", "kind_of_order_is_decided_in_this_method": false}, "notes_on_the_results": {"notes": ["Both edges belong to the majority spin.", "HSE06 with spin–orbit coupling isn't set up here for magnets. The change that the coupling makes in r²SCAN+rVV10 would leave a gap of 2.00 eV, but what it does to this partly filled shell there needn't hold in HSE06.", "The remaining notes are on the crystal's structure and ground state.", "The ground state's moments on plutonium are the spins alone, without the orbital moments that spin–orbit coupling brings. The real moments on plutonium, and their order, may be quite different, or they may vanish.", "The magnetic order is undecided, since the lowest states are too close to rank with confidence.", "The gap depends on the order: in r²SCAN+rVV10 and on the same k-points, another state, with opposed spins and no net moment, has a gap that is 0.35 eV wider."]}, "run_times": {"this_property": ["HSE06 single point with band energies, 2 runs (8 atoms, 45 k-points, bands at 8 k-points, spin-polarised): 6.3 to 7.5 min each on 16 vCPUs.", "PBEsol+U single point, 2 runs (8 atoms, 12 k-points, spin-polarised): 14 to 24 s each on 4 vCPUs (Intel Xeon).", "PBEsol+U search for the lowest filling of the orbitals (8 atoms, 12 k-points, spin-polarised, light settings): 1.8 min on 4 vCPUs (Intel Xeon).", "Together these used 3.8 vCPU-hours."]}}